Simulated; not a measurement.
{"formula": "ScZrGa4", "space_group": "Imm2", "property": "optical response and colour of a metal", "method": {"name": "r²SCAN", "program": "dft", "known_error": "In our tests on 21 metals, its reflectance near 633 nm missed the measured one by 4 percentage points in the median, but by 19 to 28 in copper, TiN and AuAl₂, and in an earlier test by 38 in VN."}, "notes": ["The spectrum is that of independent particles, without local fields or spin–orbit coupling. The free electrons' damping isn't calculated, but taken as 0.1 eV. The transitions between bands are smeared by 0.1 eV, and their lifetimes, which would smooth peaks and dips, are left out.", "A reflectance is a flat surface's at normal incidence, and the colour is that of its mirror reflection in daylight. They and ε are means over polarisations. The film is free-standing and has that mean ε, and the sunlight is AM1.5G. The sphere is far smaller than the wavelength, and a value for a range is a mean over photon energy.", "The lowest plasmon is taken as the first energy at which ε₁ rises through zero with an ε₂ under 2, or under 5 if that zero is sharp. The strongest peak of energy loss can lie far higher. Over 8 eV ε₁ often grazes zero, so the plasmon can be many eV wide, and another zero could have counted. Its energy hasn't been tested against measurement."], "values": {"unscreened_plasma_energy_of_free_electrons_eV": 3.71, "least_unscreened_plasma_energy_over_polarisations_eV": 2.9, "polarisation_of_plasmon_and_onset": "along c", "lowest_plasmon_eV": 14.97, "interband_onset_eV": null, "reflectance_percent": {"450 nm": 54, "550 nm": 52, "633 nm": 53, "650 nm": 53}, "permittivity_at_633_nm": {"ε1": 4.5, "ε2": 23}, "interband_ε2": {"0.5 eV": 49, "0.75 eV": 28, "1 eV": 27, "1.25 eV": 34, "1.5 eV": 26, "2 eV": 23, "3 eV": 18, "5 eV": 13}, "colour_CIELAB": {"L*": 77, "a*": 1, "b*": -1, "C*": 2}, "sunlight_absorbed_by_an_opaque_piece_percent": 44, "daylight_through_a_10_nm_film_percent": 20, "width_of_hyperbolic_range_eV": 0.0, "absorption_of_a_small_sphere_in_water_um2_per_um3": {"400 to 700 nm": 11, "700 to 1350 nm": 4.4}, "mean_interband_ε2_from_800_to_2500_nm": 31}, "structure": {"cell": {"a": 4.013, "b": 6.618, "c": 7.917}, "sites": [["Sc", "2a", 0, 0, 0], ["Zr", "2b", 0, 0.5, 0.1352], ["Ga", "4d", 0, 0.2045, 0.4146], ["Ga", "4d", 0, 0.3018, 0.7266]], "relaxed_in": "r²SCAN", "starting_structure": "a guess, made by putting other elements into another crystal's structure, and relaxing or resizing it with learned potentials"}, "ground_state": {"method": "r²SCAN", "program": "dft", "energy_above_hull_meV_per_atom": 1, "magnetic_order": "none"}, "notes_on_the_results": {"notes": ["The free electrons' plasma energy is 3.71 eV (2.9 along a, 4.0 along b and 4.1 along c). The plasmon is given for light polarised along c, where the crystal conducts best. That polarisation's ε₁ first rises through zero at 0.74 eV, but with an ε₂ of 32 that is too damped to count as a plasmon. The lowest zero that is sharp, or has little loss, is the plasmon at 14.97 eV.", "Up to 8 eV, the mean ε₂ of the transitions between bands has a local peak of 34 at 1.2 eV. For light polarised along c, the ε₂ of the transitions between bands is already over 1 at 0.3 eV, the lowest energy that is looked at, so no onset is given. A clear window, in which it stays under 1 just above the plasmon, is looked for only where the plasmon lies under 5 eV.", "At 633 nm, depending on the polarisation, it reflects 52% along a, 49% along b and 58% along c, a contrast of 9 points.", "The absorption of a small sphere of it in water has no strong, clear peak between 0.5 and 5 eV, but rises to 40 μm² per μm³ by 5 eV. The sphere's plasmon needs ε₁ near −3.5 and a small ε₂.", "From 2.34 eV to 4.00 eV, ε₁ is negative for one polarisation and positive for another, and that is the widest of several such stretches. But to count as hyperbolic it has to be larger in size than ε₂ in both, and no such range is 0.05 eV wide. Within that stretch it comes nearest at 2.66 eV, where ε is 5.9 + 19i along a, 4.3 + 21i along b and −6.6 + 22i along c."]}, "run_times": {"this_property": ["r²SCAN single point with independent-particle optics (6 atoms, 576 k-points, 288-point k-mesh for the optics, 80 bands, k·p interpolation between the k-points): 59 s on 4 vCPUs (AMD EPYC)."]}}